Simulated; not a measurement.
{"formula": "Sc4In3Si", "space_group": "Pmm2", "property": "electric field gradients and quadrupole couplings", "method": {"name": "r²SCAN", "program": "dft", "known_error": "In our tests on 74 crystals, 83 quadrupole couplings of various elements lay typically 10% from the measured ones, and within 25% four times in five, though small ones can be far off."}, "notes": ["The gradients are for atoms at rest. Vzz is the tensor's principal value of largest size. A coupling is the size of eQVzz/h, for the isotope's tabulated quadrupole moment Q (Stone, IAEA, INDC(NDS)-0833, 2021). A site's number counts its element's sites in the structure's order.", "Spin–orbit coupling is left out, which can move the gradients at and beside In. In our tests it moved some heavy elements' by next to nothing, and Bi's in Bi₂Se₃ by over half."], "caution": "Some of these results are doubtful; see the notes after them.", "structure": {"cell": {"a": 4.033, "b": 4.241, "c": 10.619}, "sites": [["Sc", "1a", 0, 0, 0], ["Sc", "1b", 0, 0.5, 0.4968], ["Sc", "1c", 0.5, 0, 0.2562], ["Sc", "1d", 0.5, 0.5, 0.7825], ["In", "1a", 0, 0, 0.7257], ["In", "1b", 0, 0.5, 0.2159], ["In", "1c", 0.5, 0, 0.5381], ["Si", "1d", 0.5, 0.5, 0.0458]], "relaxed_in": "r²SCAN", "starting_structure": "a guess, made by putting other elements into a known structure and scaling its cell"}, "values": {"sites": {"Sc1": {"Vzz_1e21_V_per_m2": -1.74, "asymmetry": 0.05, "isotope": "45Sc", "quadrupole_coupling_size_MHz": 9.26, "highest_NQR_line_MHz": 1.98}, "Sc2": {"Vzz_1e21_V_per_m2": -0.59, "asymmetry": 0.05, "isotope": "45Sc", "quadrupole_coupling_size_MHz": 3.14, "highest_NQR_line_MHz": 0.672}, "Sc3": {"Vzz_1e21_V_per_m2": 0.75, "asymmetry": 0.5, "isotope": "45Sc", "quadrupole_coupling_size_MHz": 4.0, "highest_NQR_line_MHz": 0.835}, "Sc4": {"Vzz_1e21_V_per_m2": 0.65, "asymmetry": 0.32, "isotope": "45Sc", "quadrupole_coupling_size_MHz": 3.48, "highest_NQR_line_MHz": 0.737}, "In1": {"Vzz_1e21_V_per_m2": 6.51, "asymmetry": 0.86, "Vzz_axis": "along a", "isotope": "115In", "quadrupole_coupling_size_MHz": 121, "highest_NQR_line_MHz": 19.0}, "In2": {"Vzz_1e21_V_per_m2": -9.1, "asymmetry": 0.79, "Vzz_axis": "along b", "isotope": "115In", "quadrupole_coupling_size_MHz": 170, "highest_NQR_line_MHz": 26.8}, "In3": {"Vzz_1e21_V_per_m2": -6.1, "asymmetry": 0.51, "Vzz_axis": "along b", "isotope": "115In", "quadrupole_coupling_size_MHz": 114, "highest_NQR_line_MHz": 18.6}, "Si": {"Vzz_1e21_V_per_m2": -1.36, "asymmetry": 0.83}}}, "ground_state": {"method": "r²SCAN", "program": "dft", "energy_above_hull_meV_per_atom": 138, "magnetic_order": "none"}, "notes_on_the_results": {"notes": ["By Löwdin's projections, In1's p orbital along the axis of Vzz holds 0.79 electrons, and the two across it 0.96 each on average; In2's p orbital along the axis of Vzz holds 1.01 electrons, and the two across it 0.81 each on average; In3's p orbital along the axis of Vzz holds 0.99 electrons, and the two across it 0.84 each on average. These counts move charge from anions to cations, so they compare only between sites with like neighbours, and to about 0.03 electron. In our tests an imbalance of under 0.2 electron followed the gradient poorly.", "At Sc1, Sc2, Sc3, Sc4 and Si, a coarser mesh of k-points may change the gradient by up to a quarter, or by 0.04 × 10²¹ V/m² where it is small.", "Where the asymmetry is near 1, Vzz's sign and axis say little."]}, "run_times": {"this_property": ["r²SCAN single point with electric field gradients, 2 runs (8 atoms): 14 s (1,040 k-points) and 27 s (2,250 k-points) on 16 vCPUs (AMD EPYC).", "r²SCAN single point (8 atoms, 486 k-points): 48 s on 4 vCPUs (AMD EPYC).", "Together these used 14 vCPU-minutes."]}}